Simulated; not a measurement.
{"formula": "YMgPt2P2", "space_group": "P6_3/mmc", "property": "relaxed structure and formation energy", "method": {"name": "r²SCAN", "program": "our DFT code", "known_error": "On compounds other than oxides and halides in our tests, it missed measured formation enthalpies by 0.06 eV per atom and volumes by 1.6% on average. Its competing phases and elements may have used any of our builds. Put on one zero, their energies agreed within 0.13 meV per atom in nine of ten, but about one magnetic run in fifty ended in another state."}, "notes": ["A learned potential took the relaxation's first steps, and DFT finished it. No distortion of lower symmetry was looked for, except any that an order of spins or orbitals brings, so the crystal may be unstable against one.", "The values with spin–orbit coupling rest on a further run, with no atom moved. All the others leave it out. In our tests on six compounds, our DFT code and VASP differed by 0.01 eV per atom on average in the coupling's effect on the formation energy.", "The hull is built from a list of measured and predicted phases of these elements, in the same method. Most of those were relaxed by a learned potential and then loosely by DFT, which in a few left the potential's cell as it was.", "In our tests the cohesive energies of 22 transition metals missed by 0.4 eV per atom on average, and a compound carries its elements' errors in proportion.", "The states at the Fermi level are averaged over about 0.1 eV.", "Our list of phases has no other structure of this formula, so none was compared."], "values": {"formation_energy_eV_per_atom": -1.182, "energy_above_hull_meV_per_atom": 12, "cohesive_energy_eV_per_atom": 5.18, "band_gap_eV": 0.0, "states_at_fermi_level_per_eV_per_atom": 0.31, "unenhanced_sommerfeld_coefficient_mJ_per_K2_per_mol_of_atoms": 0.73, "density_g_per_cm3": 8.91, "volume_Å3_per_atom": 17.56, "magnetic_order": "none", "formation_energy_with_spin_orbit_eV_per_atom": -1.169, "band_gap_with_spin_orbit_eV": 0.0, "states_at_fermi_level_with_spin_orbit_per_eV_per_atom": 0.3, "dimensions_of_bonding": 3, "is_polar": false, "nearest_neighbours_Å": {"Pt–P": 2.35, "Mg–Pt": 2.83, "Y–P": 2.95}, "neighbours": {"Y": "6 P at 2.95 Å and 6 Pt at 3.16 Å [YP₆ octahedron, angles 86 to 94°]", "Mg": "6 Pt at 2.83 Å and 6 P at 3.03 Å [MgP₆ trigonal prism]", "Pt": "3 P at 2.35 Å, 3 Mg at 2.83 Å and 3 Y at 3.16 Å", "P": "3 Pt at 2.35 Å, 3 Y at 2.95 Å and 3 Mg at 3.03 Å"}, "shortest_distances_of_other_pairs_Å": {"Pt–Pt": 3.21, "Y–Mg": 3.75}, "lowest_mixture_of_other_formulas": [{"formula": "MgPt", "space_group": "P4/mmm", "share_of_atoms": 0.333, "formation_energy_eV_per_atom": -0.912, "structure_is_by_analogy": true}, {"formula": "PtP2", "space_group": "Pa-3", "share_of_atoms": 0.25, "formation_energy_eV_per_atom": -0.794, "structure_is_from": "the Materials Project"}, {"formula": "YPtP", "space_group": "P-6m2", "share_of_atoms": 0.25, "formation_energy_eV_per_atom": -1.518, "structure_is_from": "the Materials Project"}, {"formula": "YP", "space_group": "Fm-3m", "share_of_atoms": 0.167, "formation_energy_eV_per_atom": -1.872, "structure_is_from": "the Materials Project"}], "energy_above_that_mixture_meV_per_atom": 12}, "structure": {"cell": {"a": 4.026, "c": 15.011}, "sites": [["Y", "2a", 0, 0, 0], ["Mg", "2b", 0, 0, 0.25], ["Pt", "4f", "1/3", "2/3", 0.143], ["P", "4f", "1/3", "2/3", 0.6208]], "relaxed_in": "r²SCAN", "before_relaxation": {"source": "a calculated one, made by putting other elements into a structure from the Materials Project or the Crystallography Open Database and relaxing it with the learned potential PET-OMat", "space_group": "P6_3/mmc", "cell": {"a": 4.045, "c": 15.094}, "sites": [["Y", "2a", 0, 0, 0], ["Mg", "2b", 0, 0, 0.25], ["Pt", "4f", "1/3", "2/3", 0.1444], ["P", "4f", "1/3", "2/3", 0.6202]]}}, "notes_on_the_results": {"notes": ["Through its 6 P, Y shares faces with 2 Mg, edges with 6 Y and 6 Pt, and corners with 12 Mg and 6 Pt. Through its 6 P, Mg shares faces with 2 Y, edges with 6 Mg and 6 Pt, and corners with 12 Y and 6 Pt. Through its 3 P, Pt shares edges with 3 Y and 3 Mg, and corners with 3 Y, 3 Mg and 6 Pt (Pt–P–Pt 118°).", "The formation energy is relative to hcp Y (ferromagnetic in r²SCAN, unlike the real metal; the moments lower that metal by about 40 meV per Y atom), hcp Mg, fcc Pt and black P (measured enthalpies usually start from red P or else from white P, which lies higher).", "No lower state came from starting with parallel spins."]}, "run_times": {"relaxation_and_ground_state": ["The learned potential PET-MAD, first guess at the structure, which DFT may not use (12 atoms): 13 s on 4 vCPUs (AMD EPYC).", "Our DFT code, r²SCAN single point, 5 runs (12 atoms): from 10 s (243 k-points, light settings) to 21 s (576 k-points) on 4 vCPUs (AMD EPYC), summing to 84 s.", "Our DFT code, r²SCAN relaxation (12 atoms, 243 k-points, 6 steps): 9 s on 16 vCPUs (AMD EPYC).", "Our DFT code, r²SCAN single point with band energies (12 atoms, 300 k-points, bands at 108 k-points): 10 s on 16 vCPUs (AMD EPYC).", "Our DFT code, r²SCAN single point with density of states (12 atoms, 98 k-points, 784-point k-mesh for the density of states): 21 s on 4 vCPUs (AMD EPYC).", "Our DFT code, r²SCAN+SOC single point with density of states (12 atoms, 98 k-points, 784-point k-mesh for the density of states): 18 s on 16 vCPUs (AMD EPYC).", "Together these used 18 vCPU-minutes."]}}